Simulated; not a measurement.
{"formula": "Cs2Ni3Se4", "space_group": "Fmmm", "property": "dielectric response", "method": {"name": "r²SCAN perturbation theory for the field, and r²SCAN+rVV10 finite displacements for the vibrations, at 0 K", "program": "dft", "known_error": "In our tests against measurements, in r²SCAN, electronic permittivities over 5, in transition metals' compounds, were typically 16% too high (12 crystals), and static ones under 20 in those compounds were 13% off (10, mostly measured at room temperature)."}, "notes": ["In our tests on crystals that have gaps under 1.5 eV and no Pb or Bi, the electronic permittivity was up to 40% off.", "The indices and the reflectance, at normal incidence, hold well below the gap and above the vibrations, and the polarisability is by Clausius and Mossotti's relation. A single permittivity is a mean over directions, and the single index and the reflectance follow from the mean electronic permittivity. The principal indices are listed lowest first, and the birefringence is their spread.", "Tensors have x along a and y in the plane of a and b, and a Born tensor is that of the atom at its site's listed position, with a row for each direction of the field. An element's sites are numbered in the structure's order.", "The listed frequencies are harmonic, at Γ and transverse, with each degenerate set given once. Stability away from Γ wasn't calculated."], "caution": "Some of these results are doubtful; see the notes after them.", "structure": {"cell": {"a": 6.156, "b": 10.51, "c": 14.463}, "sites": [["Cs", "8i", 0, 0, 0.34], ["Ni", "4a", 0, 0, 0], ["Ni", "8e", 0.25, 0.25, 0], ["Se", "16m", 0, 0.1676, 0.1046]], "relaxed_in": "r²SCAN+rVV10", "starting_structure": "a calculated one from the Materials Project"}, "values": {"static_permittivity": 9.07, "electronic_permittivity": 7.04, "ionic_permittivity": 2.03, "refractive_index": 2.65, "principal_refractive_indices": [2.19, 2.853, 2.861], "birefringence": 0.671, "reflectance_below_the_gap": 0.205, "electronic_polarisability_Å3_per_formula_unit": 37.3, "static_permittivity_tensor": [[9.79, 0, 0], [0, 9.87, 0], [0, 0, 7.56]], "electronic_permittivity_tensor": [[8.14, 0, 0], [0, 8.18, 0], [0, 0, 4.8]], "born_charges_e": [{"site": "Cs", "mean": 1.46, "tensor": [[1.44, 0, 0], [0, 1.59, 0], [0, 0, 1.36]]}, {"site": "Ni1", "mean": 0.01, "tensor": [[-0.38, 0, 0], [0, 0.21, 0], [0, 0, 0.18]]}, {"site": "Ni2", "mean": 0.04, "tensor": [[0.15, 0.34, 0], [0.36, -0.22, 0], [0, 0, 0.18]]}, {"site": "Se", "mean": -0.75, "tensor": [[-0.7, 0, 0], [0, -0.74, 0.13], [0, 0.03, -0.82]]}], "infrared_active_frequencies_cm-1": [58, 78, 85, 114, 121, 143, 143, 146, 257, 276, 285, 285, 302], "permittivity_that_each_adds": [0.9, 0.54, 0.55, 0.0, 0.0, 0.0, 0.0, 0.0, 0.0, 0.02, 0.01, 0.01, 0.0], "other_optical_frequencies_cm-1": [61, 65, 72, 115, 150, 152, 177, 180, 184, 228, 255], "highest_polar_longitudinal_frequency_cm-1": 302}, "ground_state": {"method": "r²SCAN+rVV10", "program": "dft", "energy_above_hull_meV_per_atom": 0, "magnetic_order": "none"}, "notes_on_the_results": {"notes": ["The least direct gap is only 1.04 eV in r²SCAN+rVV10, whose gaps are usually too narrow, so the electronic permittivity and the figures that grow with it may be too large. In our tests r²SCAN's ε∞ was 7% above measurement in GaAs, but 29% in Cu₂O, whose band edge has d states.", "Of the 2.03 that the ions add to the mean permittivity, 0.90 comes from the vibration at 58 cm⁻¹ (kinetic energy 65% Cs, 24% Se and 12% Ni), 0.55 from that at 85 cm⁻¹ (65% Cs, 21% Se and 14% Ni) and 0.54 from that at 78 cm⁻¹ (65% Cs, 22% Se and 13% Ni). The polar vibrations' mean frequency, weighted by what each adds and taken over inverse squares, is 69 cm⁻¹.", "The lowest optical vibration's kinetic energy is 65% Cs, 24% Se and 12% Ni, and the highest one's 83% Ni and 17% Se.", "The structure's symmetry forbids piezoelectricity.", "The remaining notes are on the crystal's structure and ground state.", "At its size, the gap in r²SCAN+rVV10 is typically 20 to 40% too narrow, by our tests, and can be under half the real one."]}, "run_times": {"this_property": ["r²SCAN+rVV10 finite-difference Γ-point phonons with their ground state (9 atoms, 5×5×5 k-mesh): 92 s on 16 vCPUs (Intel Xeon).", "r²SCAN DFPT permittivity and Born charges with their ground state (9 atoms, 5×5×5 k-mesh, further k-points of its own for the field's response): 22 s on 16 vCPUs (AMD EPYC).", "Together these used 30 vCPU-minutes."]}}